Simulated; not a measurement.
{"formula": "CaMg2Si2", "space_group": "I4/mmm", "property": "relaxed structure and formation energy", "method": {"name": "r²SCAN", "program": "dft", "known_error": "On alloys and other crystals with few anions or none in our tests, it missed measured formation enthalpies by 0.05 eV per atom and volumes by 1.5% on average. Its competing phases and elements may have used any of our builds. Put on one zero, their energies agreed within 0.13 meV per atom in nine of ten, but about one magnetic run in fifty ended in another state."}, "notes": ["A learned potential took the relaxation's first steps, and DFT finished it. No distortion of lower symmetry was looked for, except any that an order of spins or orbitals brings, so the crystal may be unstable against one.", "The hull is built from a list of measured and predicted phases of these elements, in the same method. Most of those were relaxed by a learned potential and then loosely by DFT, which in a few left the potential's cell as it was.", "The states at the Fermi level are averaged over about 0.1 eV.", "The formation energy is relative to fcc Ca, hcp Mg and diamond Si.", "Our list of phases has no other structure of this formula, so none was compared."], "values": {"formation_energy_eV_per_atom": -0.34, "energy_above_hull_meV_per_atom": 29, "cohesive_energy_eV_per_atom": 3.31, "band_gap_eV": 0.0, "states_at_fermi_level_per_eV_per_atom": 0.28, "unenhanced_sommerfeld_coefficient_mJ_per_K2_per_mol_of_atoms": 0.67, "density_g_per_cm3": 2.25, "volume_Å3_per_atom": 21.36, "magnetic_order": "none", "dimensions_of_bonding": 3, "is_polar": false, "nearest_neighbours_Å": {"Si–Si": 2.39, "Mg–Si": 2.71, "Ca–Si": 3.32}, "neighbours": {"Ca": "8 Si at 3.32 Å and 8 Mg at 3.54 Å", "Mg": "4 Si at 2.71 Å, 4 Mg at 3.09 Å and 4 Ca at 3.54 Å", "Si": "1 Si at 2.39 Å, 4 Mg at 2.71 Å and 4 Ca at 3.32 Å"}, "lowest_mixture_of_other_formulas": [{"formula": "Mg2Si", "space_group": "Fm-3m", "share_of_atoms": 0.4, "formation_energy_eV_per_atom": -0.204, "structure_is_from": "the Materials Project"}, {"formula": "CaMgSi", "space_group": "Pnma", "share_of_atoms": 0.4, "formation_energy_eV_per_atom": -0.503, "structure_is_from": "the Materials Project"}, {"formula": "CaSi2", "space_group": "R-3m", "share_of_atoms": 0.2, "formation_energy_eV_per_atom": -0.431, "structure_is_from": "the Materials Project"}], "energy_above_that_mixture_meV_per_atom": 29}, "structure": {"cell": {"a": 4.376, "c": 11.155}, "sites": [["Ca", "2a", 0, 0, 0], ["Mg", "4d", 0, 0.5, 0.25], ["Si", "4e", 0, 0, 0.393]], "relaxed_in": "r²SCAN", "before_relaxation": {"source": "a calculated one from the Open Quantum Materials Database", "space_group": "I4/mmm", "cell": {"a": 4.379, "c": 11.207}, "sites": [["Ca", "2a", 0, 0, 0], ["Mg", "4d", 0, 0.5, 0.25], ["Si", "4e", 0, 0, 0.3935]]}}, "notes_on_the_results": {"notes": ["The relaxed crystal is itself among the listed phases, one built by analogy with a form of CaZn₂Si₂.", "No moments survive from a start with parallel spins.", "Its electrons could fill whole bands, but these overlap the next by at least 1.25 eV."]}, "run_times": {"relaxation_and_ground_state": ["The learned potential PET-MAD, first guess at the structure, which DFT may not use (5 atoms): 10 s on 4 vCPUs (AMD EPYC).", "r²SCAN single point, 4 runs (5 atoms): from 5 s (288 k-points, light settings) to 9 s (864 k-points) on 4 vCPUs (AMD EPYC), summing to 29 s.", "r²SCAN relaxation (5 atoms, 400 k-points, 5 steps): 11 s on 4 vCPUs (AMD EPYC).", "r²SCAN single point with band energies (5 atoms, 400 k-points, bands at 184 k-points): 9 s on 4 vCPUs (AMD EPYC).", "Together these used 3.9 vCPU-minutes."]}}